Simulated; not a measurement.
{"formula": "HoNiSb", "space_group": "F-43m", "property": "large polarons", "method": {"name": "r²SCAN, by Fröhlich's model and Feynman's solution of it, from the band masses, the Born charges and the vibrations at Γ", "program": "our DFT code", "known_error": "In our tests on six simple semiconductors and halides, the electrons' coupling lay within 20% of the value that follows from measurements in five (listed by Devreese, arXiv:cond-mat/0004497) and was half of it in CuCl (whose measured phonon we took from memory), and holes, edges of d or f bands and compounds of Pb, Bi or Po weren't tested; none of those tests used our PAW files with 4f in the core."}, "notes": ["Spin–orbit coupling is left out. Where an edge is made of the levels of Sb, other than s levels, it can change that carrier's mass severalfold, and the other values change with the mass.", "With 4f held in the core, the band edges are those of the other electrons, and the real crystal may have a 4f level between them.", "Masses are in electron masses, at the polar phonons' energy from each band edge, and α is the Fröhlich coupling. The model leaves out short-range forces, which can trap a carrier whatever its α.", "The remaining notes are on the crystal's structure and ground state.", "Ho is calculated as trivalent, with its 4f electrons held in the core, so their moment and levels are left out. Its PAW file is pslibrary's, regenerated with an added f projector that was set by agreement with VASP.", "The ground state's values with spin–orbit coupling are our DFT code's without it, plus the changes that VASP finds in r²SCAN, since our DFT code can't add it with our PAW files that hold 4f electrons in the core."], "caution": "Some of these results are doubtful; see the notes after them.", "structure": {"cell": {"a": 6.288}, "sites": [["Ho", "4a", 0, 0, 0], ["Ni", "4c", 0.25, 0.25, 0.25], ["Sb", "4b", 0.5, 0.5, 0.5]], "relaxed_in": "r²SCAN", "starting_structure": "a measured one from the Crystallography Open Database"}, "values": {"electron_frohlich_coupling": 0.214, "electron_polaron_binding_meV": 5.1, "electron_polaron_mass_m_e": 0.71, "hole_frohlich_coupling": 0.128, "hole_polaron_binding_meV": 3.0, "hole_polaron_mass_m_e": 0.32, "mean_longitudinal_polar_phonon_meV": 24}, "ground_state": {"method": "r²SCAN", "program": "our DFT code", "energy_above_hull_meV_per_atom": 0, "magnetic_order_without_4f_moments": "none"}, "notes_on_the_results": {"notes": ["ε∞ is 16.69 and ε₀ is 19.7, and 1/ε∞ − 1/ε₀, as a mean over directions, is 0.00903. The longitudinal polar modes that screen most lie at about 24 meV.", "Electrons, at X: the conductivity mass is 0.68, and α uses ⟨√m⟩² = 0.98. Summed over the polar modes, α is 0.21, and with a mean phonon of 24 meV the length √(ħ/2mω) is 12.8 Å. The polaron is bound by 5.1 meV, and its mass is 0.71. With the band's anisotropy, the coupling adds to the polaron's mass, to first order, as α = 0.28 would in a round band. By direction and band, the masses run from about 0.49 to 12 or more, so one mass stands for them only roughly.", "Holes, at Γ: the conductivity mass is 0.31, and α uses ⟨√m⟩² = 0.35, over 3 bands. Summed over the polar modes, α is 0.13, and with a mean phonon of 24 meV the length √(ħ/2mω) is 21.5 Å. The polaron is bound by 3.0 meV, and its mass is 0.32. By direction and band, the masses run from about 0.10 to 1.6 or more, so one mass stands for them only roughly.", "Each band within 0.12 eV of an edge is calculated out to 0.4 Å⁻¹ from it, and interpolated smoothly between the calculated directions. The conductivity mass is from the carriers' mean squared speed in those bands, by Boltzmann's weights. Their kT is set to two fifths of the phonons' energy, so that a parabolic band's current would be carried at that energy.", "For the coupling and the range of masses, a band is taken as a parabola in each direction, which understates α and the polaron's mass where it flattens further out. Where it doesn't reach the phonons' energy, the parabola is fitted where it comes nearest to that, and is rough. In the coupling, a split-off band counts by its Boltzmann factor at 300 K, or is left out if it's over 0.04 eV away and flat in some direction. A polaron's mass is the conductivity mass times the factor that Feynman's whole solution gives for the ellipsoid that best fits its band.", "With so narrow a calculated gap, ε∞ and a light band's mass can be far off, and the polarons' values with them.", "The remaining notes are on the crystal's structure and ground state.", "Without spin–orbit coupling, a narrow gap in r²SCAN of a compound of Sb, Te, Hg or Tl can be too wide as well as too narrow."]}, "run_times": {"this_property": ["Our DFT code, r²SCAN DFPT Γ-point phonons, permittivity and Born charges with their ground state (3 atoms, 7×7×7 k-mesh, 10×10×10 non-uniform k-mesh for the field's response in a reduced basis): 2.0 min on 4 vCPUs (AMD EPYC).", "Our DFT code, r²SCAN single point with band energies, 2 runs (3 atoms, 7×7×7 k-mesh): 6 s (bands at 56 k-points) and 7 s (bands at 49 k-points) on 4 vCPUs (AMD EPYC).", "Our DFT code, r²SCAN single point with band energies (3 atoms, 7×7×7 k-mesh, bands at 169 k-points): 5 s on 16 vCPUs (Intel Xeon).", "Together these used 10 vCPU-minutes."]}}